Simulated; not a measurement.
{"formula": "TeSO4", "space_group": "Ima2", "property": "point defect", "of": {"defect": "O vacancy", "site": ["O", "8c", 0.072, 0.636, 0.5011]}, "method": {"name": "HSE06 supercell at one k-point, with the atoms held where r²SCAN left them after a search in PBEsol, and corrected for its size", "program": "VASP 6.6.1, with our DFT code for the band gap and the permittivities, and pydefect 0.10.1 for the correction", "known_error": "Seven anion vacancies' levels were 0.5 eV from measured ones on average."}, "notes": ["The remaining notes are on the crystal's structure and ground state.", "The gap in r²SCAN is typically 20 to 30% too narrow, by our tests.", "With spin–orbit coupling a gap in r²SCAN is usually too narrow, so it needn't be nearer the real one than the gap without."], "caution": "Some of these results are doubtful; see the notes after them.", "structure": {"cell": {"a": 6.582, "b": 12.259, "c": 4.478}, "sites": [["Te", "4b", 0.25, 0.1373, 0], ["S", "4b", 0.25, 0.6253, 0.2722], ["O", "4b", 0.25, 0.2012, 0.6138], ["O", "4b", 0.25, 0.5056, 0.1798], ["O", "8c", 0.072, 0.636, 0.5011]], "relaxed_in": "r²SCAN", "starting_structure": "a guess, made by putting other elements into another crystal's structure, and relaxing or resizing it with learned potentials"}, "values": {"host_band_gap_eV": 4.36, "stable_charges": [2, 1, 0, -2], "further_charges_may_be_stable": true, "transition_levels": [{"charges": "+2/+1", "above_valence_band_eV": 1.63, "below_conduction_band_eV": 2.73}, {"charges": "+1/0", "above_valence_band_eV": 2.03, "below_conduction_band_eV": 2.33}, {"charges": "0/-2", "above_valence_band_eV": 2.83, "below_conduction_band_eV": 1.53}]}, "ground_state": {"method": "r²SCAN", "program": "our DFT code", "energy_above_hull_meV_per_atom": 92, "magnetic_order": "none"}, "notes_on_the_results": {"notes": ["By its imaginary polar vibration the perfect crystal would distort at 0 K, and these numbers are for the undistorted form.", "Charges from +2 to −2 were calculated, in a supercell of 60 atoms whose images lie 9.7 Å apart. There, at one mean-value k-point, away from Γ, VASP relaxed eleven defect structures with PBEsol, and then, with r²SCAN, the best at each charge that the defect held. A relaxation stops, often at its first step in the second functional, once it is predicted to gain under 4 meV more in the first or 8 meV in the second, and that gain is counted. One that runs out of steps may have up to 50 meV left. The size correction (after Kumagai and Oba) uses a static permittivity taken as 7 to over 200 by axis. In our DFT code's perturbation theory with r²SCAN a polar vibration is imaginary, at 48i cm⁻¹, so the crystal has no static permittivity of its own, and that vibration is taken as real and very soft. Of three sites it is on the one that is lowest at a charge of +2, by 0.03 and 0.11 eV in PBEsol. Its other charges were started only there, and on another site its levels may differ.", "VASP then ran HSE06 on five of the defect's structures and on the perfect cell, with the atoms held. Those are the states that were stable in r²SCAN or might become so, and the hybrid hasn't tested any other charge. The valence-band top is the perfect cell's highest level, moved by r²SCAN's step from its k-point to the true top, and the gap of 4.4 eV is HSE06's by our DFT code. These values leave out spin–orbit coupling, which narrows the ground state's gap by 0.20 eV.", "As the Fermi level rises through the gap, the defect's charge goes from +2 to +1, then 0, then −2. (+2/+1) lies 1.63 eV above the valence-band top and 2.73 eV below the conduction-band bottom. (+1/0) lies 2.03 eV above the valence-band top and 2.33 eV below the conduction-band bottom. (0/−2) lies 2.83 eV above the valence-band top and 1.53 eV below the conduction-band bottom. It takes more than one electron at once, but there the charge −1 lies 0.01 eV higher, so near that a negative U isn't shown.", "Counting from the valence-band top, the study from r²SCAN's energies, in the same gap, has (+2/+1) at 1.62 eV; (+1/0) at 1.91 eV; (0/−1) at 2.74 eV; (−1/−2) at 2.84 eV.", "At a charge of +2, its nearest S (at first 1.56 Å away) moves about 0.5 Å outwards. At a charge of +1, with one unpaired electron and 73% of the atoms' spin on one S and one O, its nearest S (at first 1.56 Å away) moves about 0.05 Å outwards. At a charge of 0, its nearest S (at first 1.56 Å away) moves about 0.15 Å inwards. At a charge of −2, its nearest S (at first 1.56 Å away) moves about 0.65 Å outwards.", "HSE06 often makes so wide a gap too narrow, by a few tenths of an eV or, in the widest, by over 2 eV, so levels may lie further from one edge or both than is given, and one just inside the true gap may be missed."]}, "run_times": {"this_property": ["Our DFT code, r²SCAN single point (12 atoms, 48 k-points): 8 s on 4 vCPUs (Intel Xeon).", "Our DFT code, HSE06 single point with band energies (12 atoms, 36 k-points, bands at 6 k-points): 71 s on 16 vCPUs (Intel Xeon).", "Our DFT code, r²SCAN single point with band energies (12 atoms, 135 k-points, bands at 4 k-points): 9 s on 4 vCPUs (Intel Xeon).", "Our DFT code, r²SCAN DFPT Γ-point phonons, permittivity and Born charges with their ground state (12 atoms, 48 k-points, 324-point k-mesh for the density and further k-points of its own for the field's response): 50 s on 16 vCPUs (AMD EPYC).", "pydefect, finite-size charge corrections, 18 runs: 3 to 6 s each on 4 vCPUs (AMD EPYC), summing to 70 s.", "Its runs, timed or not, include those on the perfect crystal, and the semilocal search for the defect's structures."]}}